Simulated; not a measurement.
{"formula": "Y6Si2TeS3", "space_group": "C2/m", "property": "optical response and colour of a metal", "method": {"name": "r²SCAN", "program": "dft", "known_error": "In our tests on 21 metals, its reflectance near 633 nm missed the measured one by 4 percentage points in the median, but by 19 to 28 in copper, TiN and AuAl₂, and in an earlier test by 38 in VN."}, "notes": ["The spectrum is that of independent particles, without local fields or spin–orbit coupling. The free electrons' damping isn't calculated, but taken as 0.1 eV. The transitions between bands are smeared by 0.1 eV, and their lifetimes, which would smooth peaks and dips, are left out.", "A reflectance is a flat surface's at normal incidence, and the colour is that of its mirror reflection in daylight. They and ε are means over polarisations. The film is free-standing and has that mean ε, and the sunlight is AM1.5G. The sphere is far smaller than the wavelength, and a value for a range is a mean over photon energy.", "The lowest plasmon is taken as the first energy at which ε₁ rises through zero with an ε₂ under 2, or under 5 if that zero is sharp. The strongest peak of energy loss can lie far higher. Over 8 eV ε₁ often grazes zero, so the plasmon can be many eV wide, and another zero could have counted. Its energy hasn't been tested against measurement."], "values": {"unscreened_plasma_energy_of_free_electrons_eV": 3.53, "least_unscreened_plasma_energy_over_polarisations_eV": 2.8, "polarisation_of_plasmon_and_onset": "in the direction in which the crystal conducts best", "lowest_plasmon_eV": 16.39, "interband_onset_eV": null, "reflectance_percent": {"450 nm": 31, "550 nm": 31, "633 nm": 34, "650 nm": 35}, "permittivity_at_633_nm": {"ε1": 3.4, "ε2": 8.7}, "interband_ε2": {"0.5 eV": 3.7, "0.75 eV": 10, "1 eV": 8.5, "1.25 eV": 9.3, "1.5 eV": 9.2, "2 eV": 8.3, "3 eV": 7.3, "5 eV": 6.9}, "colour_CIELAB": {"L*": 63, "a*": 2, "b*": 1, "C*": 2}, "sunlight_absorbed_by_an_opaque_piece_percent": 61, "daylight_through_a_10_nm_film_percent": 48, "width_of_hyperbolic_range_eV": 0.0, "absorption_of_a_small_sphere_in_water_um2_per_um3": {"400 to 700 nm": 18, "700 to 1350 nm": 11}, "mean_interband_ε2_from_800_to_2500_nm": 8.7}, "structure": {"cell": {"a": 17.699, "b": 4.069, "c": 8.197, "beta": 102.5}, "sites": [["Y", "4i", 0.1682, 0, 0.582], ["Y", "4i", 0.1749, 0, 0.0997], ["Y", "4i", 0.4952, 0, 0.7235], ["Si", "4i", 0.3331, 0, 0.6648], ["Te", "2a", 0, 0, 0], ["S", "2c", 0, 0, 0.5], ["S", "4i", 0.3366, 0, 0.1635]], "relaxed_in": "r²SCAN", "starting_structure": "a calculated one from the Alexandria database"}, "ground_state": {"method": "r²SCAN", "program": "dft", "energy_above_hull_meV_per_atom": 57, "magnetic_order": "none"}, "notes_on_the_results": {"notes": ["The free electrons' plasma energy is 3.53 eV (4.0 along b, 3.7 at 3° from a and 2.8 nearly perpendicular to the ab plane). The plasmon is given for light polarised in the direction in which the crystal conducts best. That polarisation's ε₁ first rises through zero at 1.15 eV, but with an ε₂ of 10 that is too damped to count as a plasmon. The lowest zero that is sharp, or has little loss, is the plasmon at 16.39 eV.", "Up to 8 eV, the mean ε₂ of the transitions between bands has local peaks of 12 at 0.8 eV and 7.6 at 6.1 eV. For light polarised in the direction in which the crystal conducts best, the ε₂ of the transitions between bands is already over 1 at 0.3 eV, the lowest energy that is looked at, so no onset is given. A clear window, in which it stays under 1 just above the plasmon, is looked for only where the plasmon lies under 5 eV.", "At 633 nm, depending on the polarisation, the reflectance runs from 31 to 38%, a contrast of 7 points.", "Between 0.5 and 5 eV, a small sphere of it in water absorbs with its most prominent peak at 1.00 eV, where its cross-section for each volume is 12 μm² per μm³ and ε is −2.7 + 6.0i for the polarisation that absorbs most. By 5 eV that cross-section has risen further, to 41. The sphere's plasmon needs ε₁ near −3.5 and a small ε₂.", "From 6.31 eV to 6.96 eV, ε₁ is negative for one polarisation and positive for another, and that is the widest of several such stretches. But to count as hyperbolic it has to be larger in size than ε₂ in both, and no such range is 0.05 eV wide. Within that stretch it comes nearest at 6.85 eV, where ε is −0.44 + 6.7i at 37° from c and 0.48 + 7.0i at 24° from a."]}, "run_times": {"this_property": ["r²SCAN single point with independent-particle optics (12 atoms, 240 k-points, 120-point k-mesh for the optics, 166 bands, k·p interpolation between the k-points): 46 s on 16 vCPUs (AMD EPYC)."]}}